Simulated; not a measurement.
{"formula": "FeSnWO6", "space_group": "C2/c", "property": "altermagnetism and spin splitting", "method": {"name": "r²SCAN+U (U = 2.5 eV on Fe and 3 eV on W)", "program": "dft", "known_error": "Its classing of a given order agreed with a second analysis for all 137 antiferromagnets in our tests, so it is as sure as the calculated order and structure."}, "notes": ["These values belong to the calculated collinear order, which may well not be the real one, and another order would have others.", "The values leave out spin–orbit coupling.", "The remaining notes are on the crystal's structure and ground state.", "In our tests on oxides, the gap in r²SCAN with a U missed measured ones by 0.5 eV on average, and was about as often too wide as too narrow.", "r²SCAN+U can choose the wrong magnetic order, or give one to a crystal that really has none.", "With a U, an order of the d orbitals can distort a crystal far more than it really does."], "structure": {"cell": {"a": 5.09, "b": 8.788, "c": 9.071, "beta": 91.11}, "sites": [["Fe", "4e", 0, 0.3461, 0.25], ["Sn", "4a", 0, 0, 0], ["W", "4e", 0, 0.6638, 0.25], ["O", "8f", 0.1512, 0.1718, 0.6342], ["O", "8f", 0.1669, 0.4813, 0.6249], ["O", "8f", 0.19, 0.1614, 0.1294]], "relaxed_in": "r²SCAN+U (U = 2.5 eV on Fe and 3 eV on W)", "starting_structure": "a calculated one from the Alexandria database"}, "values": {"is_altermagnet": false, "largest_spin_moment_within_a_sphere_μB": 3.49}, "ground_state": {"method": "r²SCAN+U", "program": "dft", "energy_above_hull_meV_per_atom": 100, "magnetic_order": "antiferromagnetic"}, "notes_on_the_results": {"notes": ["In the calculated order, spins are opposed in 2/3 of the Fe–Fe pairs at 5.08 Å and in none at 5.28 Å. The real crystal's pattern can be another.", "It isn't an altermagnet, since a translation takes one spin's atoms to the other's, which makes the two spins' bands the same at every k-point. None of the orders that were searched is one.", "The remaining notes are on the crystal's structure and ground state.", "The crystal's relaxation began in space group P-31c with 18 atoms in the primitive cell, and didn't keep that symmetry."]}}